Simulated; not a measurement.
{"material": "amorphous ZrO₂", "defect": "Fe in place of Zr", "method": "These results are calculated by density functional theory, in the hybrid HSE06 unless a key names another functional. The film is modelled by 6 periodic cells, with no surface, which were chosen from 12 for a low energy and a wide gap. First the learned potential PET-MAD-S 1.6 quenched them from the melt at about 70 K/ps, with springs to keep hot anions from pairing. r²SCAN then aged each by keeping whichever of over 100 local disturbances lowered it, and r²SCAN+rVV10 relaxed it to zero stress. Plain r²SCAN then relaxed its atoms once more. Each site is a random Zr atom of a cell. The film only relaxes about the defect, and isn't melted or annealed with it, so an impurity that was there during growth may be bonded otherwise. Our plane-wave PAW DFT code relaxed each charge at fixed volume and spin, first in r²SCAN (500 eV) from distorted starts and from the neighbouring charges' structures, and then in HSE06 (450 eV) from the best of those, and at some sites also from the bond that two holes make in the cell with nothing added, at Γ. Spin–orbit coupling and zero-point motion are left out. Charged cells have Kumagai and Oba's correction, and vertical levels that of Gake et al., both in our own code, with the film's dielectric constants from perturbation theory in r²SCAN, at Γ in one to three of its cells. A carrier that is trapped away from the defect gets a point charge of its own, even in a neutral cell. Where such a neutral has one pair and no spin, the defect's point charge is shifted by the dipole of the ions' moves. With a distant carrier the correction is rough, and can be off by more than the error stated below.", "known_error": "In our tests, mostly on vacancies, H and main-group guests in oxides and nitrides, a site's thermodynamic level in HSE06 moved by 0.05 eV in VASP at the same structures (root mean square), by 0.2 in a cell four times as large, and by 0.2 with 60% more starts, which moved a mean of six sites by 0.1. Most hardly moved, and a few by 1 eV or more. Those starts moved HSE06's vertical levels by 0.4 eV, and formation energies in both HSE06 and r²SCAN by 0.2, apart from two sites in Si₃N₄. Where we compared them, HSE06's gaps of such cells lay from about 1.5 eV under measured ones (SiO₂ and AlN) to about 1 over (Nb₂O₅), so whether a level near an edge is in a real film's gap isn't settled.", "check_against_measurements": "In HSE06, eleven vertical levels in amorphous oxides were 0.9 eV from measured absorption, photoemission and detrapping energies (root mean square), which misses our bar of 0.6, though an absorption also has the attraction that these leave out. The error in a change was 1.2 eV, against 2.1 for predicting none. HSE06's thermodynamic levels in two silicate glasses failed against redox potentials in melts: under 80% of pairs were in order, and changes were worse than predicting none. A melt compensates each charge and these cells don't, and the errors follow the defect's charge, by about 1 eV for each unit.", "definitions": "A level is the Fermi level at which two relaxed charges are equal in energy, whatever barrier lies between them. A vertical level keeps the atoms of its first charge, and has no attraction between electron and hole. Each method's edges are its own highest filled and lowest empty levels of the same cell with nothing added. They can be tail states, and they and the film's own traps can lie on the miscoordinated atoms that a fast quench leaves. U is the level at which a charge gains an electron less that at which it loses one. It is given only at sites where every carrier is on or beside the defect, and the spin on the Fe changes in both steps with no bond between anions made or broken, so its mean needn't be the difference of the mean levels. A carrier counts as spread if under about half of it lies in a sphere of 15 atoms' volume. So small a cell can't hold a shallow, hydrogen-like state. A state with no unpaired electron is spin-restricted. Each method has its own state of each charge, which is the lowest that it found before any correction, except that one with a spread carrier has to be 0.7 eV lower to count, and one with a carrier trapped elsewhere 0.5 eV. Charges that weren't tried can be lower, as the film itself can trap further carriers. A bond is any contact within 0.45 Å of the covalent radii's sum that no third atom bridges at over 80°. But two cations, or two anions, that have two N or O neighbours in common count as bonded only if they share a filled orbital near the gap. Formation energies have the Fermi level at the method's own valence edge, and exchange atoms with bcc Fe and ω-Zr. They leave out what the glass itself gained, where undoing the defect shows a gain. If the Fe held all the change, its formal valence would be the charge plus 4. An atom's spin or share is that in its Voronoi cell. Where a state lists contacts between the film's cations, two that have an N or O neighbour in common appear only if they share a filled orbital near the gap. A real bond can be missing from that list.", "charges_tried": ["+1", "0", "−1", "−2", "−3"], "site": "6 of 6", "place_angstrom": [4.9, 2.08, 3.3], "bonds_of_the_Zr_that_was_there_in_r2scan": "O at 2.01, O at 2.10, O at 2.10, O at 2.26, O at 2.31, O at 2.31, O at 2.43 Å", "the_host_cells_atoms_by_number_of_bonds_in_r2scan": {"O": {"2": 3, "3": 46, "4": 23}, "Zr": {"5": 1, "6": 15, "7": 19, "8": 1}}, "structure_before_relaxing_made_from_the_r2scan_host": {"lattice_angstrom": [[10.994, 0.081, 0.074], [0.081, 10.905, 0.126], [0.074, 0.126, 11.398]], "positions_angstrom": {"O1": [4.86, 6.27, 2.72], "O2": [1.33, 9.78, 9.16], "O3": [1.56, 4.63, 2.19], "O4": [8.63, 9.08, 5.44], "O5": [1.15, 8.59, 0.86], "O6": [3.17, 3.55, 7.18], "O7": [1.29, 1.63, 1.76], "O8": [3.25, 0.79, 4.55], "O9": [8.78, 1.88, 11.35], "O10": [1.94, 6.89, 8.3], "O11": [4.23, 0.2, 7.14], "O12": [4.74, 4.0, 4.58], "O13": [1.36, 8.25, 5.72], "O14": [10.68, 7.02, 3.38], "O15": [9.12, 9.49, 0.29], "O16": [6.85, 5.17, 5.95], "O17": [9.93, 2.84, 2.06], "O18": [4.96, 5.86, 8.53], "O19": [7.55, 9.6, 9.31], "O20": [2.74, 5.62, 5.71], "O21": [7.05, 10.8, 6.62], "O22": [7.15, 7.21, 10.56], "O23": [6.08, 8.7, 4.34], "O24": [2.41, 1.27, 8.63], "O25": [8.53, 10.79, 3.04], "O26": [8.61, 3.41, 7.22], "O27": [5.68, 0.13, 3.44], "O28": [7.58, 5.42, 1.07], "O29": [0.25, 1.06, 4.26], "O30": [7.29, 3.99, 10.38], "O31": [9.87, 10.48, 9.27], "O32": [3.7, 9.11, 5.3], "O33": [3.99, 8.4, 8.26], "O34": [10.1, 6.32, 1.08], "O35": [4.88, 6.81, 5.82], "O36": [9.74, 4.17, 11.08], "O37": [2.22, 6.03, 0.09], "O38": [5.79, 3.35, 7.77], "O39": [5.4, 1.76, 5.48], "O40": [8.26, 4.4, 3.23], "O41": [3.13, 10.69, 11.05], "O42": [10.56, 3.95, 4.82], "O43": [4.65, 7.76, 10.76], "O44": [3.84, 3.52, 2.21], "O45": [0.65, 4.57, 8.17], "O46": [1.56, 3.14, 10.99], "O47": [7.77, 1.54, 8.84], "O48": [0.28, 0.12, 0.01], "O49": [0.97, 2.34, 6.91], "O50": [8.19, 2.13, 5.07], "O51": [9.76, 0.25, 6.69], "O52": [10.43, 7.45, 10.1], "O53": [6.68, 10.76, 0.66], "O54": [9.17, 5.47, 8.89], "O55": [4.88, 5.27, 11.4], "O56": [10.93, 6.08, 6.26], "O57": [7.51, 7.74, 2.2], "O58": [3.2, 4.48, 9.71], "O59": [2.13, 3.36, 4.54], "O60": [9.99, 8.19, 7.39], "O61": [2.49, 6.91, 3.2], "O62": [8.65, 6.5, 4.8], "O63": [4.62, 2.54, 10.69], "O64": [10.85, 9.64, 4.29], "O65": [10.77, 2.22, 9.39], "O66": [2.59, 9.57, 2.97], "O67": [6.43, 2.47, 2.07], "O68": [5.2, 10.3, 9.78], "O69": [3.85, 0.82, 1.68], "O70": [1.78, 10.8, 6.7], "O71": [5.13, 8.7, 1.71], "O72": [6.96, 8.06, 7.41], "Zr73": [1.81, 3.17, 8.94], "Zr74": [4.86, 4.76, 6.45], "Zr75": [8.81, 6.31, 2.68], "Zr76": [0.59, 2.77, 3.28], "Zr77": [10.78, 2.15, 0.3], "Zr78": [8.27, 11.0, 10.63], "Zr79": [2.06, 10.68, 1.35], "Zr80": [8.59, 9.63, 7.56], "Zr81": [4.85, 0.69, 11.36], "Zr82": [5.99, 8.37, 9.26], "Zr83": [1.09, 4.3, 6.12], "Zr84": [8.92, 3.3, 9.26], "Zr85": [1.01, 6.73, 1.73], "Zr86": [5.31, 10.55, 5.5], "Zr87": [2.97, 1.64, 6.38], "Zr88": [1.74, 10.13, 4.79], "Zr89": [10.83, 6.56, 8.28], "Zr90": [9.38, 0.24, 4.6], "Zr91": [4.16, 8.17, 3.35], "Zr92": [8.58, 4.17, 5.24], "Zr93": [6.91, 7.29, 5.61], "Zr94": [7.09, 1.93, 6.89], "Zr95": [8.93, 6.11, 10.81], "Zr96": [6.99, 9.75, 2.47], "Zr97": [0.28, 0.51, 7.99], "Zr98": [10.95, 9.33, 10.79], "Zr99": [10.35, 7.87, 5.25], "Zr100": [8.01, 3.36, 1.32], "Zr101": [3.33, 10.3, 8.94], "Zr102": [2.94, 4.11, 0.49], "Zr103": [3.01, 7.53, 6.56], "Zr104": [3.26, 4.99, 3.58], "Zr105": [5.44, 4.09, 9.67], "Zr106": [3.37, 6.56, 9.74], "Zr107": [5.81, 6.78, 0.9], "Fe108": [4.9, 2.08, 3.3]}}, "gap_in_hse06_ev": 5.24, "gap_in_r2scan_ev": 4.07, "levels": [{"charges": "+1/0", "above_valence_edge_in_hse06_ev": 1.77, "below_conduction_edge_in_hse06_ev": 3.47, "above_valence_edge_in_r2scan_ev": 0.3}, {"charges": "0/−1", "above_valence_edge_in_hse06_ev": 1.01, "below_conduction_edge_in_hse06_ev": 4.23, "above_valence_edge_in_r2scan_ev": 0.93}, {"charges": "−1/−2", "above_valence_edge_in_hse06_ev": 3.21, "below_conduction_edge_in_hse06_ev": 2.03, "above_valence_edge_in_r2scan_ev": 2.71}, {"charges": "−2/−3", "above_valence_edge_in_hse06_ev": 4.78, "below_conduction_edge_in_hse06_ev": 0.46, "above_valence_edge_in_r2scan_ev": 4.46, "notes_on_hse06": ["Here a carrier lies mainly on the film's atoms beyond the defect's first neighbours at charge −3, in a trap that the film has anyway or that the defect made."]}, {"charges": "+1/−1", "above_valence_edge_in_hse06_ev": 1.39, "below_conduction_edge_in_hse06_ev": 3.85, "above_valence_edge_in_r2scan_ev": 0.62}], "vertical_levels": [{"from_charge": "+1", "to_charge": "0", "above_valence_edge_in_hse06_ev": 4.05, "below_conduction_edge_in_hse06_ev": 1.19}, {"from_charge": "0", "to_charge": "−1", "above_valence_edge_in_hse06_ev": 2.34, "below_conduction_edge_in_hse06_ev": 2.9}, {"from_charge": "−1", "to_charge": "−2", "above_valence_edge_in_hse06_ev": 4.2, "below_conduction_edge_in_hse06_ev": 1.04}, {"from_charge": "−2", "to_charge": "−1", "above_valence_edge_in_hse06_ev": 2.21, "below_conduction_edge_in_hse06_ev": 3.03}], "u_by_charge_in_hse06_ev": {"−1": 2.19}, "states_in_hse06": [{"charge": "+1", "unpaired_electrons": 5, "carriers": "on or beside the defect", "lowest_of_the_charges_tried_at_fermi_levels": "below 1.39 eV", "formation_energy_in_r2scan_ev": 7.73, "correction_included_in_hse06_ev": -0.06, "bonds_of_the_added_Fe": "O at 1.85, O at 1.94, O at 1.95, O at 1.96 Å", "new_bonds_between_anions": ["O39–O50 at 1.45 Å"], "atoms_with_most_spin": [{"atom": "Fe108", "spin": 4.28}, {"atom": "O67", "spin": 0.23, "from_the_added_atom_angstrom": 1.9, "bonds": "Fe at 1.85, Zr at 1.93 Å"}, {"atom": "O69", "spin": 0.14, "from_the_added_atom_angstrom": 1.9, "bonds": "Fe at 1.94, Zr at 1.99, Zr at 2.12 Å"}, {"atom": "O44", "spin": 0.11, "from_the_added_atom_angstrom": 1.9, "bonds": "Fe at 1.95, Zr at 2.06, Zr at 2.07 Å"}], "other_minima": [{"uncorrected_energy_over_this_in_hse06_ev": 0.52, "unpaired_electrons": 5, "carriers": "some trapped elsewhere in the film"}, {"uncorrected_energy_over_this_in_hse06_ev": 0.52, "unpaired_electrons": 3, "carriers": "some trapped elsewhere in the film"}, {"uncorrected_energy_over_this_in_hse06_ev": 1.29, "unpaired_electrons": 5}, {"uncorrected_energy_over_this_in_hse06_ev": 1.35, "unpaired_electrons": 3, "carriers": "some trapped elsewhere in the film"}, {"uncorrected_energy_over_this_in_hse06_ev": 1.37, "unpaired_electrons": 5}], "unpaired_electrons_tried_in_either_method": [1, 3, 5], "starts": {"HSE06": 8, "r²SCAN": 16}, "largest_force_ev_per_angstrom": 0.018, "relaxed_positions_of_atoms_that_moved_over_0.15_angstrom": {"O8": [3.42, 0.85, 4.56], "O11": [4.37, 0.59, 6.99], "O12": [4.63, 4.06, 4.81], "O27": [5.61, 0.15, 3.27], "O39": [6.12, 1.98, 5.11], "O41": [3.18, 10.62, 10.88], "O42": [10.43, 3.84, 4.86], "O50": [7.56, 2.19, 5.08], "O53": [6.67, 10.63, 0.55], "O63": [4.68, 2.48, 10.51], "O64": [10.92, 9.54, 4.19], "O67": [6.41, 2.4, 1.7], "O68": [5.22, 10.34, 9.55], "O69": [3.85, 0.78, 1.42], "Zr74": [4.77, 4.84, 6.55], "Zr81": [4.9, 0.62, 11.11], "Zr86": [5.29, 10.68, 5.34], "Zr87": [2.82, 1.76, 6.27], "Zr90": [9.49, -0.01, 4.53], "Zr92": [8.44, 4.3, 5.26], "Zr94": [6.99, 1.92, 7.1], "Zr101": [3.34, 10.4, 8.75], "Fe108": [4.91, 1.87, 2.63]}}, {"charge": "0", "unpaired_electrons": 4, "carriers": "on or beside the defect", "formation_energy_in_r2scan_ev": 8.03, "bonds_of_the_added_Fe": "O at 1.74, O at 1.79, O at 1.81, O at 1.84 Å", "atoms_with_most_spin": [{"atom": "Fe108", "spin": 3.43}, {"atom": "O67", "spin": 0.23, "from_the_added_atom_angstrom": 1.7, "bonds": "Fe at 1.74, Zr at 2.02 Å"}, {"atom": "O69", "spin": 0.14, "from_the_added_atom_angstrom": 1.8, "bonds": "Fe at 1.84, Zr at 2.03, Zr at 2.22 Å"}], "other_minima": [{"uncorrected_energy_over_this_in_hse06_ev": 1.32, "unpaired_electrons": 4}], "unpaired_electrons_tried_in_either_method": [0, 2, 4], "starts": {"HSE06": 2, "r²SCAN": 13}, "largest_force_ev_per_angstrom": 0.048, "relaxed_positions_of_atoms_that_moved_over_0.15_angstrom": {"O11": [4.12, -0.05, 7.08], "O12": [4.81, 4.19, 4.69], "O23": [6.04, 8.89, 4.28], "O27": [5.63, 0.43, 3.32], "O38": [5.91, 3.48, 7.85], "O39": [5.23, 1.8, 5.92], "O44": [3.92, 3.35, 2.22], "O63": [4.7, 2.46, 10.58], "O67": [6.42, 2.51, 1.86], "O69": [3.86, 0.78, 1.51], "Zr81": [4.84, 0.58, 11.11], "Zr86": [5.21, 10.72, 5.42], "Zr101": [3.23, 10.22, 8.87], "Fe108": [4.93, 1.88, 2.52]}}, {"charge": "−1", "unpaired_electrons": 5, "carriers": "on or beside the defect", "lowest_of_the_charges_tried_at_fermi_levels": "above 1.39 eV and below 3.21 eV", "formation_energy_in_r2scan_ev": 8.96, "correction_included_in_hse06_ev": 0.18, "bonds_of_the_added_Fe": "O at 1.84, O at 1.93, O at 1.93, O at 1.93 Å", "atoms_with_most_spin": [{"atom": "Fe108", "spin": 4.25}, {"atom": "O67", "spin": 0.24, "from_the_added_atom_angstrom": 1.8, "bonds": "Fe at 1.84, Zr at 1.94 Å"}, {"atom": "O69", "spin": 0.15, "from_the_added_atom_angstrom": 1.9, "bonds": "Fe at 1.93, Zr at 1.99, Zr at 2.16 Å"}, {"atom": "O27", "spin": 0.12, "from_the_added_atom_angstrom": 1.9, "bonds": "Fe at 1.93, Zr at 2.04, Zr at 2.14 Å"}], "unpaired_electrons_tried_in_either_method": [1, 3, 5], "starts": {"HSE06": 1, "r²SCAN": 13}, "largest_force_ev_per_angstrom": 0.044, "relaxed_positions_of_atoms_that_moved_over_0.15_angstrom": {"O11": [4.11, -0.03, 7.1], "O12": [4.78, 4.17, 4.69], "O27": [5.65, 0.33, 3.41], "O38": [5.91, 3.48, 7.85], "O39": [5.23, 1.79, 5.92], "O63": [4.71, 2.44, 10.5], "O67": [6.45, 2.47, 1.69], "O69": [3.86, 0.77, 1.47], "Zr81": [4.87, 0.59, 11.14], "Zr86": [5.23, 10.68, 5.44], "Fe108": [4.94, 1.92, 2.59]}}, {"charge": "−2", "unpaired_electrons": 4, "carriers": "on or beside the defect", "lowest_of_the_charges_tried_at_fermi_levels": "above 3.21 eV and below 4.78 eV", "formation_energy_in_r2scan_ev": 11.68, "correction_included_in_hse06_ev": 0.52, "bonds_of_the_added_Fe": "O at 1.94, O at 1.99, O at 2.00, O at 2.02 Å", "atoms_with_most_spin": [{"atom": "Fe108", "spin": 3.7}], "unpaired_electrons_tried_in_either_method": [0, 2, 4], "starts": {"HSE06": 1, "r²SCAN": 13}, "largest_force_ev_per_angstrom": 0.013, "relaxed_positions_of_atoms_that_moved_over_0.15_angstrom": {"O8": [3.19, 0.69, 4.67], "O11": [4.12, -0.06, 7.13], "O12": [4.8, 4.19, 4.72], "O38": [5.9, 3.46, 7.87], "O39": [5.24, 1.77, 5.94], "O41": [3.09, 10.55, 10.99], "O63": [4.7, 2.44, 10.58], "O67": [6.56, 2.5, 1.73], "O69": [3.74, 0.67, 1.52], "Zr104": [3.38, 4.88, 3.6], "Fe108": [4.93, 1.89, 2.59]}}, {"charge": "−3", "unpaired_electrons": 3, "carriers": "some trapped elsewhere in the film", "lowest_of_the_charges_tried_at_fermi_levels": "above 4.78 eV", "formation_energy_in_r2scan_ev": 16.14, "correction_included_in_hse06_ev": 0.93, "bonds_of_the_added_Fe": "O at 1.95, O at 1.99, O at 1.99, O at 2.02 Å", "atoms_with_most_spin": [{"atom": "Fe108", "spin": 3.69}, {"atom": "Zr103", "spin": -0.27, "from_the_added_atom_angstrom": 6.9, "bonds": "O at 2.04, O at 2.08, O at 2.11, O at 2.16, O at 2.18, O at 2.19 Å"}, {"atom": "Zr74", "spin": -0.24, "from_the_added_atom_angstrom": 5.0, "bonds": "O at 1.96, O at 2.12, O at 2.15, O at 2.19, O at 2.21, O at 2.45, O at 2.55 Å"}, {"atom": "Zr106", "spin": -0.13, "from_the_added_atom_angstrom": 6.5, "bonds": "O at 2.06, O at 2.07, O at 2.08, O at 2.11, O at 2.15, O at 2.26, O at 2.72 Å"}], "other_minima": [{"uncorrected_energy_over_this_in_hse06_ev": 0.0, "unpaired_electrons": 5}, {"uncorrected_energy_over_this_in_hse06_ev": 0.73, "unpaired_electrons": 3, "carriers": "on or beside the defect"}, {"uncorrected_energy_over_this_in_hse06_ev": 1.23, "unpaired_electrons": 1}], "unpaired_electrons_tried_in_either_method": [1, 3, 5], "starts": {"HSE06": 4, "r²SCAN": 16}, "largest_force_ev_per_angstrom": 0.013, "relaxed_positions_of_atoms_that_moved_over_0.15_angstrom": {"O8": [3.2, 0.66, 4.66], "O10": [1.84, 6.98, 8.39], "O11": [4.11, -0.08, 7.11], "O12": [4.8, 4.23, 4.79], "O18": [5.27, 5.95, 8.79], "O30": [7.43, 4.06, 10.44], "O38": [5.86, 3.45, 7.91], "O39": [5.21, 1.76, 5.94], "O41": [3.09, 10.55, 10.98], "O63": [4.72, 2.44, 10.63], "O67": [6.58, 2.49, 1.75], "O69": [3.75, 0.64, 1.52], "Zr74": [4.85, 4.86, 6.64], "Zr81": [4.83, 0.58, 11.25], "Zr104": [3.4, 4.87, 3.65], "Zr105": [5.55, 4.1, 9.81], "Fe108": [4.94, 1.89, 2.59]}}]}